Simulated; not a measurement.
{"property": "capture of carriers at a defect's level", "host": "crystalline InGaZnO₄, with Ga and Zn ordered in rows", "formula": "InGaZnO4", "space_group": "P2/m", "defect": "Sn on a site of In next to an interstitial F", "symbol": "Sn_In–F_i", "level": "(+1/0)", "lies_on": "site 1 of In's 2 kinds (6 O at a mean 2.19 Å in the crystal)", "method": "Every value is calculated by DFT, and not measured, in our plane-wave PAW DFT code. Each is under its method's name: the screened hybrid HSE06; DD-r²SCAN, which is r²SCAN with a share of 1/ε∞ = 0.247 of unscreened exact exchange; the middle-range hybrid HISS; or plain r²SCAN, whose gap is too narrow. The cell has 168 sites, on r²SCAN's lattice, with one mean-value k-point and smooth cutoffs centred on 510 eV (HSE06 and HISS) and 570 eV (DD-r²SCAN and r²SCAN). Each charge's start came from a search of many sites, shapes and spins in r²SCAN and HSE06, on an earlier build. HSE06 relaxed those starts. To find two states that a downhill path joins, one charge's structure is then given the other charge and relaxed. Each method relaxed both states at those spins, and followed each along the line through the minima, with closed shells kept unpolarised. Lower electronic states were searched for at both minima's structures, and not at the other points. The points take a looser SCF tolerance than the default, which moved a test's energy by under 0.2 meV. Where the carrier leaves its orbital on the defect, the difference of the two curves is extended as a straight line. Levels have Kumagai and Oba's correction (Phys. Rev. B 89, 195205), and count from that method's own band edges. The ions beyond the cell are added, as a second vibration that a point charge displaces, to the relaxation energies, Huang–Rhys factors, light, barriers and cross-sections. Cross-sections follow Alkauskas, Yan and Van de Walle (Phys. Rev. B 90, 075202), on each method's anharmonic curves. All take HSE06's electron–phonon coupling with the bands within 26 meV of the edge, uncorrected for the cell's charge, and a point charge's Sommerfeld factor at HSE06's harmonic mean mass. That analysis is by our own code. There is no spin–orbit coupling, dispersion term, vibrational entropy or narrowing of the gap by vibrations.", "lab_check": {"result": "This kind missed most of the marks that were set before it was compared with measurements. Only its levels passed. The figures are HSE06's, mostly for Si, Ge and GaN, and no gate oxide or silicon nitride was checked.", "levels": "Passed in HSE06 and DD-r²SCAN, and missed in the other two. 55 of 57 were found, and missed by 0.13 eV on average (10% of the gap), and by up to 0.67. DD-r²SCAN's missed by 0.13, HISS's by 0.18 and r²SCAN's by 0.28. Differences within a host missed by 0.14 eV, which is 90% of their mean size, though those over 0.2 eV had the right sign in 93% of pairs. The only three in oxides (Ga₂O₃ and ZnO) were all about 0.4 eV too shallow (34 to 71% of their depth). HSE06's gaps of GaN and AlN are 8% too narrow, and the other hybrids' 5 to 16% too wide. Oxides' gaps may be further off.", "relaxation_energies": "Missed. 20 were too large by 0.17 eV on average (53% of the measured mean), as an offset and not a factor, and the other hybrids' were larger still. In GaN about 0.07 eV of that comes from how the measured ones are defined. Changes within a host were good to 28%, and those over 0.1 eV had the right sign in 96% of pairs. Ten phonon energies were 37% too low, largely as they leave out the ions beyond the cell.", "light": "Missed. All 16 energies were too low, by 0.45 eV on average (17%; DD-r²SCAN's missed by 12% and HISS's by 11%) and by up to 1.3 in ZnO, though changes over 0.2 eV within a host all had the right sign. Ten widths in GaN were within 11% on average, but their order was unreliable.", "cross_sections": "Missed badly. 30 of 44 got a value. The 16 that release under three times their relaxation energy were off by a median factor of 10, and by up to 10⁵. The other 14 were off by a median factor of about 6,000, and by up to 10¹⁰ or more, nearly all too low, as were all 7 at attractive centres.", "barriers": "Missed. The cross-sections' own had a value for only 11, which missed by 0.02 eV on average, or as much as their size. Of the 16 classical barriers on the curves, 8 were under 0.1 eV, and the rest were 0.12 to 2.3 eV. So a high barrier or a small cross-section here doesn't show that the real capture is slow."}, "known_error": "A random sample, of 69 levels of 25 defects, was repeated in HSE06 in a cell about twice as large, at one k-point. In gaps over 2 eV the levels moved by 0.3% of the gap on average, the relaxation energies by 1.5% of their mean and the barriers by 5% of theirs. In narrower gaps those were 1.3%, 7% and 27%, the last mostly in a few cases. Cross-sections typically moved under twofold, but at worst by over 10⁵ (in Ge). By the later, fuller set of those repeats, about one in nine distances between the minima, and one in seven Huang–Rhys factors, moved by 10% or more. Searching 26 crossings in all coordinates changed their barriers by about 20% of their mean, and lowered 5 by over 0.1 eV. In a small cell, VASP's HSE06 repeated 172 sums of the two relaxation energies to 0.3% of their mean in the wider gaps, and to 0.5% in the narrower. In one more it ended in another electronic state, and was 55% higher. A barrier that rests on an extended curve is rough. Searching 61 defects again, with three times the random moves, found a lower state at 7 of their 183 stable charges (4%).", "definitions": "Q is the mass-weighted distance along the straight line from the higher charge's minimum (x = 0) to the lower's (x = 1). A charge's relaxation energy is its energy at the other's structure above its own minimum. Its phonon energy is from the cell's curvature along Q about that minimum, and its Huang–Rhys factor counts the phonons in its relaxation. A barrier on the curves is the least classical energy at which the two states meet, with the carrier at its band's edge. Tunnelling or a crossing off the line can make a real activation energy far lower, and a repulsive centre's field adds to it. Marcus's is (released − λ)²/4λ, for the mean relaxation energy λ, where the two are within twofold. A capture is inverted if it releases more than the final charge's relaxation energy. Light's energies are vertical ones, between the level and that band's edge. They're given where they lie in the gap and both charges keep the carrier on the defect, and don't show that it glows. A width is at half height, for a Gaussian. It takes one vibration along the line for all those in the cell, and so is narrower than they would give wherever soft and stiff ones both take part. A cross-section is for direct capture by many phonons alone, into one final structure, and is the coefficient over √(3kT/m), with the density-of-states mass. It leaves out capture through excited or hydrogen-like states, other vibrations, Auger capture and light, so a real one can be far larger. The carrier is taken to be in its band, though many oxides trap holes by themselves. A host's atom between the sites, with an empty site beside it, has sometimes just swung aside by about 1 Å, with its bonds whole. A small v is a vacancy.", "notes_with_values_in_HSE06_unless_they_name_another_method": ["Some of these results are doubtful; see the notes after them."], "band_gap_eV": {"HSE06": 3.02, "DD-r²SCAN": 4.08, "HISS": 4.04, "r²SCAN": 1.79}, "level_above_valence_band_eV": {"HSE06": 0.33, "DD-r²SCAN": 0.92, "HISS": 0.85, "r²SCAN": -0.53}, "distance_between_the_minima_u½Å": {"HSE06": 8.03, "DD-r²SCAN": 8.26, "HISS": 8.35, "r²SCAN": 7.87}, "longest_move_of_an_atom_Å": {"HSE06": 1.18, "DD-r²SCAN": 1.23, "HISS": 1.24, "r²SCAN": 1.13}, "part_of_each_relaxation_energy_from_ions_beyond_the_cell_eV": 0.26, "states": [{"charge": 1, "net_spin_μB": 1, "structure_in_HSE06": "One O lies between the sites, with 1 Sn at 2.04 Å, 1 F at 2.05 Å, 1 Zn at 2.13 Å, 1 In at 2.30 Å and 4 O at 2.41 to 2.74 Å. One Sn lies on a 6-fold site of In, with 6 O at 2.02 to 2.13 Å. One F lies between the sites, with 4 O at 2.05 to 2.59 Å, 2 In at 2.12 to 2.35 Å and 1 Zn at 2.16 Å. A 4-fold site of O is empty, 1.05 Å from the O, 2.31 Å from the Sn and 1.18 Å from the F.", "relaxation_is_a_rough_one_from_an_extended_curve_in": "HSE06, DD-r²SCAN, HISS and r²SCAN", "relaxation_energy_eV": {"HSE06": 1.72, "DD-r²SCAN": 2.17, "HISS": 2.4, "r²SCAN": 1.14}, "phonon_energy_meV": {"HSE06": 23, "DD-r²SCAN": 24, "HISS": 24, "r²SCAN": 22}, "Huang_Rhys_factor": {"HSE06": 68.0, "DD-r²SCAN": 83.0, "HISS": 91.0, "r²SCAN": 44.0}}, {"charge": 0, "net_spin_μB": 0, "structure_in_HSE06": "One Sn lies on a 6-fold site of In, with 6 O at 2.01 to 2.14 Å. One F lies between the sites, with 1 Ga at 2.01 Å, 2 Zn at 2.02 to 2.06 Å and 6 O at 2.37 to 2.44 Å. Those two atoms are 4.42 Å apart.", "relaxation_energy_eV": {"HSE06": 2.27, "DD-r²SCAN": 2.41, "HISS": 2.46, "r²SCAN": 2.01}, "phonon_energy_meV": {"HSE06": 36, "DD-r²SCAN": 37, "HISS": 37, "r²SCAN": 36}, "Huang_Rhys_factor": {"HSE06": 59.0, "DD-r²SCAN": 62.0, "HISS": 64.0, "r²SCAN": 53.0}}], "electron_capture": {"reaction": "Sn_In–F_i(+1) + e⁻ → Sn_In–F_i(0)", "centre": "attractive", "energy_released_eV": {"HSE06": 2.69, "DD-r²SCAN": 3.16, "HISS": 3.19, "r²SCAN": 2.32}, "barrier_on_the_curves_eV": {"r²SCAN": 0.06}, "Marcus's_barrier_eV": {"HSE06": 0.06, "DD-r²SCAN": 0.08, "HISS": 0.06, "r²SCAN": 0.09}, "emitted_light_eV": {"HSE06": 0.42, "DD-r²SCAN": 0.75, "HISS": 0.74, "r²SCAN": 0.31}, "its_width_at_0_K_eV": {"DD-r²SCAN": 0.36, "HISS": 0.37}, "doubts_on_the_cross_section": "In HSE06, DD-r²SCAN, HISS and r²SCAN the curves cross close to the minimum at which the coupling was taken, where a coupling that is linear in the move vanishes, so the cross-section may be off tenfold or more, mostly by being too small. An attractive centre often captures much faster through its hydrogen-like states.", "direct_multiphonon_cross_section_at_300_K_cm²": {"HSE06": 2.5e-17, "DD-r²SCAN": 3.6e-19, "HISS": 5.1e-19, "r²SCAN": 5.8e-17}, "its_range_among_the_hybrids_in_decades": 1.8, "in_HSE06": {"coupling_eV_per_u½Å": 0.0093, "coupling_taken_at": "Sn_In–F_i(+1)", "Sommerfeld_factor_at_300_K": 6.9, "coefficient_at_300_K_cm³_per_s": 5.9e-10, "cross_section_cm²": {"150 K": 2.2e-17, "450 K": 3.2e-17}, "its_activation_energy_near_300_K_eV": 0.01}}, "hole_capture": {"reaction": "Sn_In–F_i(0) + h⁺ → Sn_In–F_i(+1)", "centre": "neutral", "energy_released_eV": {"HSE06": 0.33, "DD-r²SCAN": 0.92, "HISS": 0.85, "r²SCAN": -0.53}, "barrier_rests_on_an_extended_curve_in": "HSE06, DD-r²SCAN, HISS and r²SCAN", "Marcus's_barrier_eV": {"HSE06": 0.35, "DD-r²SCAN": 0.2, "HISS": 0.26, "r²SCAN": 0.7}, "absorbed_light_that_frees_the_carrier_eV": {"HSE06": 2.6, "DD-r²SCAN": 3.33, "HISS": 3.31, "r²SCAN": 1.48}, "direct_multiphonon_cross_section_at_300_K_cm²": {"HSE06": "under 1e-24", "DD-r²SCAN": 1.5e-21, "HISS": 1.4e-23, "r²SCAN": "under 1e-24"}, "in_HSE06": {"coupling_eV_per_u½Å": 0.0054, "coupling_taken_at": "Sn_In–F_i(+1)", "Sommerfeld_factor_at_300_K": 1.0}}, "agreement_between_methods": {"the_level_lies": {"in the gap's lower half": "HSE06, DD-r²SCAN and HISS", "outside the gap": "r²SCAN"}, "the_lower_barrier_on_the_curves_is": {"the electron's": "HSE06, HISS and r²SCAN", "neither, within 0.05 eV or both too high": "DD-r²SCAN"}, "the_electron's_capture_is": {"inverted": "HSE06, DD-r²SCAN, HISS and r²SCAN"}, "the_hole's_capture_is": {"not inverted": "HSE06, DD-r²SCAN, HISS and r²SCAN"}, "range_of_λ_among_the_hybrids_as_percent_of_its_mean": 19}, "atoms_in_HSE06": {"orbital_that_takes_the_carrier": "By Löwdin's projections at x = 0.5 and one k-point, which can make like atoms differ, it has 57% on O1 (mostly p), 17% on F1 (mostly p) and 7% on O4 (mostly p), and 1% on the half of the atoms that is furthest from the defect.", "bonds_and_near_distances_that_change_most_Å_from_+1_to_0": ["O1–In1 3.373 → 2.224", "Ga1–F1 3.123 → 2.008", "In1–F1 2.116 → 2.864", "Zn2–F1 2.724 → 2.061", "In2–F1 2.348 → 2.874", "O12–Zn3 2.369 → 2.197"], "columns": "atom | place at x = 0, in Å from the defect's middle | move to x = 1, in Å | moments at x = 0 and 1, in μB | Bader charges likewise", "nearest_atoms": ["O1 | -0.59 0.30 0.41 | 0.69 -0.51 -0.34 | 0.73 0.00 | -0.81 -1.29", "Sn1 | 0.10 1.62 -0.98 | 0.05 -0.10 0.04 | 0.01 0.00 | 2.55 2.55", "F1 | 0.38 -1.51 0.46 | -0.26 -0.76 0.86 | 0.14 0.00 | -0.73 -0.82", "O2 | 0.16 3.40 -1.93 | 0.01 -0.06 0.03 | 0.00 0.00 | -1.31 -1.31", "O3 | 1.63 0.54 -1.78 | 0.12 0.08 -0.11 | 0.00 0.00 | -1.31 -1.31", "O4 | -1.51 2.50 0.05 | 0.05 -0.09 0.02 | 0.08 0.00 | -1.28 -1.31", "In1 | 1.89 -1.49 -1.02 | -0.11 0.12 0.19 | 0.00 0.00 | 2.00 1.98", "O5 | -1.44 0.60 -2.03 | 0.00 0.00 0.01 | 0.00 0.00 | -1.33 -1.34", "O6 | 1.68 2.44 0.19 | 0.04 0.00 0.01 | 0.00 0.00 | -1.33 -1.34", "Zn1 | 0.12 -0.39 2.29 | 0.02 -0.03 -0.15 | 0.01 0.00 | 1.40 1.40", "In2 | -1.55 -1.37 -0.86 | 0.03 -0.01 0.01 | 0.00 0.00 | 2.02 1.98", "O7 | 1.88 -3.40 0.05 | -0.01 0.06 0.01 | 0.01 0.00 | -1.29 -1.28", "O8 | 1.87 -1.32 2.55 | 0.09 0.06 0.02 | 0.00 0.00 | -1.32 -1.34", "O9 | 0.10 -2.28 -1.99 | 0.02 -0.01 0.03 | 0.00 0.00 | -1.31 -1.33", "O10 | 0.21 1.58 2.58 | -0.01 -0.05 -0.09 | 0.00 0.00 | -1.33 -1.33", "Zn2 | 1.79 -3.23 2.03 | -0.02 -0.01 0.06 | 0.00 0.00 | 1.37 1.40", "O11 | -1.61 -1.42 2.39 | -0.11 0.09 0.07 | 0.00 0.00 | -1.33 -1.34", "Ga1 | -1.55 -3.29 2.16 | 0.09 0.07 -0.04 | 0.00 0.00 | 1.99 2.04", "O12 | 0.08 -4.22 2.34 | -0.01 -0.15 0.12 | 0.00 0.00 | -1.34 -1.34", "O13 | 0.21 -0.35 4.45 | 0.01 0.00 -0.02 | 0.00 0.00 | -1.34 -1.34", "O14 | -1.57 -3.31 4.34 | 0.04 0.04 0.01 | 0.00 0.00 | -1.34 -1.34", "Zn3 | 0.15 -4.19 4.71 | 0.01 -0.04 -0.06 | 0.00 0.00 | 1.36 1.36", "O15 | -1.47 -1.34 6.69 | -0.01 0.03 -0.03 | 0.00 0.00 | -1.30 -1.30", "O16 | 0.17 -4.19 6.70 | 0.02 0.00 -0.04 | 0.00 0.00 | -1.30 -1.30"]}, "curves_in_HSE06": {"columns": "x | Q in u½Å | the cell's energy in eV above its own minimum, of Sn_In–F_i(+1) | of Sn_In–F_i(0). Brackets mark a point that the curve leaves out, as one charge's electrons are changing their state there or before it, and a dash one that wasn't obtained.", "points": ["-0.73 | -5.88 | 2.609 | (5.465)", "-0.54 | -4.33 | 1.396 | 3.990", "-0.36 | -2.89 | 0.612 | 3.033", "-0.19 | -1.55 | 0.169 | 2.445", "0.00 | 0.00 | 0.000 | 2.013", "0.10 | 0.80 | 0.039 | 1.835", "0.20 | 1.61 | 0.145 | 1.657", "0.30 | 2.41 | 0.298 | 1.466", "0.40 | 3.21 | 0.478 | 1.251", "0.50 | 4.02 | 0.660 | 1.014", "0.60 | 4.82 | 0.802 | 0.760", "0.70 | 5.62 | (0.816) | 0.502", "0.80 | 6.43 | (0.651) | 0.263", "0.90 | 7.23 | (0.464) | 0.078", "1.00 | 8.03 | (0.371) | 0.000", "1.14 | 9.17 | (0.564) | 0.235", "1.22 | 9.79 | (0.937) | 0.643", "1.30 | 10.46 | (1.699) | 1.454", "1.38 | 11.09 | (2.849) | 2.662"]}, "host_crystal": {"primitive_cell_Å": ["6.6346 0.0248 0.0275", "-1.6479 2.8543 0.0000", "1.6985 0.9806 8.6074"], "supercell_matrix": [[-2, -3, 1], [0, 3, -1], [-1, -3, -1]], "nearest_image_Å": 13.2, "means_over_directions_in_r²SCAN": {"optical_permittivity": 4.05, "static_permittivity": 11.9, "mean_longitudinal_optical_phonon_meV": 70}, "masses_of_one_band_and_valley_in_HSE06": {"electron": {"density_of_states": 0.25, "harmonic_mean": 0.25}, "hole": {"density_of_states": 2.1, "harmonic_mean": 1.7}}}, "notes_on_the_results": {"notes_with_values_in_HSE06_unless_they_name_another_method": ["In Sn_In–F_i(0) the parts have moved apart.", "In the search for starts this pair at +1 lay above its separated parts at every Fermi level, so there it isn't bound, and would last only while they can't move.", "In HSE06, DD-r²SCAN, HISS and r²SCAN an atom moves by over 0.6 Å, so one straight vibration describes the change only roughly.", "In DD-r²SCAN and HISS the carrier changes its orbital on the defect between the minima. The curves keep to one orbital, so barriers beyond that change are less sure.", "In r²SCAN the level lies outside the gap, so one of the two charges would give up its carrier to a band."]}, "run_times": ["HSE06 relaxation and search for lower electronic states in our DFT code, 3 runs (169 atoms): 24 to 45 s each on one H100.", "HSE06 in our DFT code: both charges' relaxations, the points of both curves, and the searches for lower electronic states (169 atoms): 330 s on one H100.", "HSE06 relaxation of the perfect supercell, and band edges in the primitive cell, in our DFT code (168 atoms): 20 s on one H200.", "HSE06 electron–phonon couplings with the band edges in our DFT code (169 atoms): 117 s on one H100.", "DD-r²SCAN in our DFT code: both charges' relaxations, the points of both curves, and the searches for lower electronic states (169 atoms): 481 s on one H100.", "DD-r²SCAN relaxation of the perfect supercell, and band edges in the primitive cell, in our DFT code (168 atoms): 20 s on one H200.", "HISS in our DFT code: both charges' relaxations, the points of both curves, and the searches for lower electronic states (169 atoms): 457 s on one H100.", "HISS relaxation of the perfect supercell, and band edges in the primitive cell, in our DFT code (168 atoms): 41 s on one H200.", "r²SCAN in our DFT code: both charges' relaxations, the points of both curves, and the searches for lower electronic states (169 atoms): 1,577 s on 32 vCPUs (Intel Xeon 6975P-C).", "r²SCAN relaxation of the perfect supercell, and band edges in the primitive cell, in our DFT code (168 atoms): 36 s on 32 vCPUs (AMD EPYC)."]}